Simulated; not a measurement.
{"formula": "Ti2Co2RhIrSi2", "space_group": "P-4m2", "property": "optical response and colour of a metal", "method": {"name": "r²SCAN", "program": "dft", "known_error": "In our tests on 21 metals, its reflectance near 633 nm missed the measured one by 4 percentage points in the median, but by 19 to 28 in copper, TiN and AuAl₂, and in an earlier test by 38 in VN."}, "notes": ["The spectrum is that of independent particles, without local fields or spin–orbit coupling. The free electrons' damping isn't calculated, but taken as 0.1 eV. The transitions between bands are smeared by 0.1 eV, and their lifetimes, which would smooth peaks and dips, are left out.", "A reflectance is a flat surface's at normal incidence, and the colour is that of its mirror reflection in daylight. They and ε are means over polarisations. The film is free-standing and has that mean ε, and the sunlight is AM1.5G. The sphere is far smaller than the wavelength, and a value for a range is a mean over photon energy. The dip is the lowest clear local minimum from 390 to 750 nm, and its place is only rough.", "These are the figures of the magnetic order that is given, and can change much with that order. The plasma energy and colour can be far off if the moments are false.", "The remaining notes are on the crystal's structure and ground state.", "r²SCAN puts the magnetic metals Cr, Fe and Co too low in energy beside many of their compounds, so one that has been made can seem unstable, most of all where that element is among its competing phases.", "The ground state's two gaps alone don't show whether spin–orbit coupling has inverted the bands.", "r²SCAN can give a metal moments that are too large, or that the real one lacks, and can choose the wrong order."], "caution": "Some of these results are doubtful; see the notes after them.", "values": {"unscreened_plasma_energy_of_free_electrons_eV": null, "polarisation_of_plasmon_and_onset": "none, as they are those of the mean ε", "lowest_plasmon_eV": null, "interband_onset_eV": 0.97, "reflectance_percent": {"450 nm": 53, "550 nm": 46, "633 nm": 47, "650 nm": 47}, "permittivity_at_633_nm": {"ε1": 20, "ε2": 15}, "dip_in_reflectance": {"wavelength_nm": 600, "reflectance_percent": 46}, "interband_ε2": {"0.5 eV": 0.01, "0.75 eV": 0.16, "1 eV": 1.3, "1.25 eV": 11, "1.5 eV": 21, "2 eV": 15, "3 eV": 25, "5 eV": 15}, "colour_CIELAB": {"L*": 74, "a*": 1, "b*": -6, "C*": 6}, "sunlight_absorbed_by_an_opaque_piece_percent": 51, "daylight_through_a_10_nm_film_percent": 23, "width_of_hyperbolic_range_eV": 0.0, "absorption_of_a_small_sphere_in_water_um2_per_um3": {"400 to 700 nm": 5.3, "700 to 1350 nm": 1.7}, "mean_interband_ε2_from_800_to_2500_nm": 6.5}, "structure": {"cell": {"a": 4.186, "c": 5.919}, "sites": [["Ti", "2g", 0, 0.5, 0.2482], ["Co", "1a", 0, 0, 0], ["Co", "1c", 0.5, 0.5, 0.5], ["Rh", "1b", 0.5, 0.5, 0], ["Ir", "1d", 0, 0, 0.5], ["Si", "2g", 0, 0.5, 0.7509]], "relaxed_in": "r²SCAN", "starting_structure": "a calculated one from the Open Quantum Materials Database"}, "ground_state": {"method": "r²SCAN", "program": "dft", "energy_above_hull_meV_per_atom": 44, "magnetic_order": "ferromagnetic"}, "notes_on_the_results": {"notes": ["In this method it is a semimetal, whose few free carriers depend on how the Fermi level is smeared. Their plasma energy comes out about 0.4 eV, which is too rough to count as a value, and the plasmon gets none either.", "Up to 8 eV, the mean ε₂ of the transitions between bands has local peaks of 21 at 1.5 eV and 29 at 3.3 eV. It first reaches 1 at 0.97 eV.", "The absorption of a small sphere of it in water has no strong, clear peak between 0.5 and 5 eV, but rises to 35 μm² per μm³ by 5 eV. The sphere's plasmon needs ε₁ near −3.5 and a small ε₂.", "From 3.97 eV to 4.04 eV, ε₁ is negative for one polarisation and positive for another. But to count as hyperbolic it has to be larger in size than ε₂ in both, and no such range is 0.05 eV wide. Within that stretch it comes nearest at 4.01 eV, where ε is −0.24 + 20i across c and 0.22 + 20i along c."]}, "run_times": {"this_property": ["r²SCAN single point with independent-particle optics (8 atoms, 864 k-points, 116 bands, k·p interpolation between the k-points, spin-polarised): 5.7 min on 4 vCPUs (Intel Xeon)."]}}